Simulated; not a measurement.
{"formula": "Lu2CCl2", "space_group": "R-3m", "property": "band gap under pressure", "method": {"name": "r²SCAN+rVV10, from cells of slightly less and more volume with the shape and atoms relaxed, at 0 K", "program": "dft", "known_error": "In our tests of r²SCAN on nine mostly stiff crystals without moments, the gap's dE/d ln V was on average 1.0 eV from the measured one and its dE/dP 7 meV per GPa, though a soft crystal's error per GPa can be many times that."}, "notes": ["Its molecules, chains or layers are only weakly bound to one another, so the modulus, and any slope per GPa, is rough.", "The remaining notes are on the crystal's structure and ground state.", "The gap in r²SCAN+rVV10 is typically 20 to 30% too narrow, by our tests."], "caution": "Some of these results are doubtful; see the notes after them.", "structure": {"cell": {"a": 3.577, "c": 27.098}, "sites": [["Lu", "6c", 0, 0, 0.3809], ["C", "3a", 0, 0, 0], ["Cl", "6c", 0, 0, 0.2223]], "relaxed_in": "r²SCAN+rVV10", "starting_structure": "a calculated one from the Materials Project"}, "values": {"gap_slope_with_pressure_meV_per_GPa": -27.2, "gap_slope_with_log_volume_eV": 0.98, "least_direct_gap_slope_with_log_volume_eV": 0.98, "hydrostatic_bulk_modulus_GPa": 36.0}, "ground_state": {"method": "r²SCAN+rVV10", "program": "dft", "energy_above_hull_meV_per_atom": 0, "band_gap_eV": 1.17, "magnetic_order": "none"}, "notes_on_the_results": {"notes": ["With 2% less and more volume (steps of 0.02 in ln V), and the shape and atoms relaxed, the pressure changes by +0.83 and −0.61 GPa, which is a bulk modulus of 36.0 GPa. Each 1% of volume changes a by 0.14% and c by 0.73%.", "The r²SCAN+rVV10 gap changes by −19 meV when squeezed and by +20 meV when stretched, so dE/d ln V is 0.98 eV and dE/dP is −27.2 meV per GPa.", "The least direct gap changes by −19 meV when squeezed and by +20 meV when stretched, so its dE/d ln V is 0.98 eV and its dE/dP is −27.1 meV per GPa.", "A slope of under 1 eV in the volume is within the method's error, so even its sign is unsure."]}, "run_times": {"this_property": ["r²SCAN+rVV10 relaxation in a fixed cell, 7 runs (5 atoms, 432 k-points): from 12 s (1 step) to 20 s (4 steps) on 4 vCPUs (AMD EPYC), summing to 1.8 min.", "r²SCAN+rVV10 single point with band energies, 3 runs (5 atoms, 100 k-points, bands at 36 k-points): 7 to 8 s each on 4 vCPUs (AMD EPYC), summing to 22 s.", "Together these used 8.7 vCPU-minutes."]}}